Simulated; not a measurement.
{"formula": "Cu2AuSbS4", "space_group": "I-42m", "property": "Seebeck coefficient against doping and temperature", "of": {"carriers": "holes"}, "method": {"name": "Boltzmann equation at a constant relaxation time, on r²SCAN's bands with spin–orbit coupling", "program": "The DFT code and BoltzTraP2 26.3.1", "known_error": "In our tests on six undoped semimetals at 300 K, it had the wrong sign in four, and missed the measured coefficients by 9 to 177 μV/K. In later tests with the DFT code on ScAs and WSi₂, whose bands overlap by over 1 eV, it had the right signs, and missed their small coefficients by up to 7 μV/K. In our tests on 18 doped crystals with gaps under 1 eV in r²SCAN, it missed 76 measured coefficients by 24 μV/K in the median, and nine in ten by under 100."}, "notes": ["BoltzTraP2 interpolated the bands from 284 k-points that symmetry leaves distinct, and misses further points near the edges by about 2 meV.", "Each mass is that of one parabolic band with as many holes and the same conductivity or Seebeck coefficient. Those are of the holes alone, and count the undoped crystal's own among them.", "The values without an axis are for grains of all orientations side by side.", "While one sign of carrier conducts, the coefficient depends on how the relaxation time changes with energy, and not on its length. The second set of values has scattering in proportion to the density of states, which in doped crystals missed measurements by more, nearly always falling short, and sometimes had the wrong sign. Among undoped semimetals it had the measured sign in CoSi, NbP, NbAs, TaAs and ScAs, but on r²SCAN's bands not in Fe₂VAl.", "Doping only moves the Fermi level in the static crystal's bands, which is crude at 10²¹ per cm³. Phonon drag and polarons are left out, and whether the crystal can be so doped or so heated isn't calculated.", "The remaining notes are on the crystal's structure and ground state.", "r²SCAN puts Cu's and Ag's filled d levels too high, so such a compound's gap is typically 0.6 to 1.1 eV too narrow, and can close."], "caution": "Some of these results are doubtful; see the notes after them.", "values": {"net_doping_per_cm3": [1e+18, 1e+19, 1e+20, 1e+21], "seebeck_coefficient_microvolt_per_K": {"300 K": [3, 16, 95, 62], "600 K": [8, 15, 74, 112], "900 K": [24, 28, 58, 135]}, "seebeck_coefficient_with_scattering_by_density_of_states_microvolt_per_K": {"300 K": [-55, -53, -12, 26], "600 K": [-44, -44, -34, 34], "900 K": [-29, -28, -26, 22]}, "seebeck_coefficient_by_axis_microvolt_per_K": {"a": {"300 K": [-2, 10, 88, 63], "600 K": [-2, 5, 65, 115], "900 K": [11, 15, 46, 136]}, "c": {"300 K": [14, 29, 110, 58], "600 K": [30, 36, 92, 108], "900 K": [54, 57, 84, 134]}}, "conductivity_over_relaxation_time_1e18_per_ohm_m_s": {"300 K": [4.0, 4.0, 5.4, 33], "600 K": [8.2, 8.2, 8.8, 32], "900 K": [14, 14, 14, 31]}, "conductivity_over_relaxation_time_by_axis_1e18_per_ohm_m_s": {"a": {"300 K": [4.1, 4.1, 5.4, 32], "600 K": [8.5, 8.5, 8.9, 31], "900 K": [14, 14, 15, 31]}, "c": {"300 K": [3.7, 3.7, 5.3, 35], "600 K": [7.8, 7.8, 8.7, 33], "900 K": [13, 13, 13, 31]}}, "undoped_seebeck_coefficient_microvolt_per_K": {"300 K": 1, "600 K": 7, "900 K": 24}, "undoped_seebeck_coefficient_with_scattering_by_density_of_states_microvolt_per_K": {"300 K": -55, "600 K": -44, "900 K": -29}, "undoped_seebeck_coefficient_by_axis_microvolt_per_K": {"a": {"300 K": -4, "600 K": -3, "900 K": 11}, "c": {"300 K": 13, "600 K": 29, "900 K": 54}}, "undoped_conductivity_over_relaxation_time_1e18_per_ohm_m_s": {"300 K": 4.0, "600 K": 8.2, "900 K": 14}, "undoped_conductivity_over_relaxation_time_by_axis_1e18_per_ohm_m_s": {"a": {"300 K": 4.2, "600 K": 8.5, "900 K": 14}, "c": {"300 K": 3.7, "600 K": 7.8, "900 K": 13}}, "undoped_carriers_of_each_sign_per_cm3": {"300 K": 3.6e+19, "600 K": 9.3e+19, "900 K": 2e+20}, "fermi_level_below_the_valence_band_top_eV": {"300 K": [0.01, 0.01, 0.05, 0.2], "600 K": [-0.01, -0.01, 0.02, 0.18], "900 K": [-0.02, -0.02, 0.0, 0.15]}, "conductivity_mass_in_electron_masses": {"300 K": [0.66, 0.67, 0.71, 0.85], "600 K": [0.78, 0.78, 0.79, 0.9], "900 K": [0.89, 0.89, 0.9, 0.98]}, "seebeck_mass_in_electron_masses": {"300 K": [1.4, 1.4, 1.5, 2.1], "600 K": [1.8, 1.8, 1.9, 2.2], "900 K": [2.0, 2.0, 2.1, 2.2]}, "highest_power_factor_over_relaxation_time_1e10_W_per_m_K2_s": {"300 K": 13, "600 K": 40, "900 K": 56}, "doping_at_that_power_factor_per_cm3": {"300 K": 6e+20, "600 K": 1e+21, "900 K": 1e+21}, "seebeck_coefficient_at_that_power_factor_microvolt_per_K": {"300 K": 80, "600 K": 112, "900 K": 135}, "with_a_coefficient_of_at_least_100_microvolt_per_K": {"highest_power_factor_over_relaxation_time_1e10_W_per_m_K2_s": {"300 K": 12}, "doping_at_that_power_factor_per_cm3": {"300 K": 3e+20}, "seebeck_coefficient_at_that_power_factor_microvolt_per_K": {"300 K": 100}}, "overlap_of_these_bands_eV": 0.06}, "structure": {"cell": {"a": 5.528, "c": 10.812}, "sites": [["Cu", "4d", 0, 0.5, 0.25], ["Au", "2a", 0, 0, 0], ["Sb", "2b", 0, 0, 0.5], ["S", "8i", 0.2449, 0.2449, 0.3613]], "relaxed_in": "r²SCAN", "starting_structure": "a calculated one from the Alexandria database"}, "ground_state": {"method": "r²SCAN", "program": "dft", "energy_above_hull_meV_per_atom": 99, "magnetic_order": "none"}, "notes_on_the_results": {"notes": ["The undoped crystal's own electrons and holes change the coefficient by 10 μV/K or more up to 10²⁰ per cm³ at 300 K, up to 10²⁰ at 600 K and up to 10²¹ at 900 K, and the second set's often at heavier doping and lower temperature too. Those values hang on the overlap, and on giving electrons and holes the same relaxation time. r²SCAN can close a real gap. HSE06 gives these bands a gap of 0.34 eV.", "The bands have an overlap of 0.06 eV, against an overlap of 0.07 eV without spin–orbit coupling. A narrow gap or an overlap can change much with the method, and these results with it.", "Within 0.3 eV of their top, the valence bands have maxima at a point near k = (0.04, 0.04, 0) (one valley, in one spin–orbit branch) and at a point near k = (0.07, 0, 0.01) (one valley, in one spin–orbit branch, 0.02 eV lower). Here k is in the reciprocal axes of the conventional cell. Valleys with a barrier of under 15 meV between them count as one. Where the coupling parts the spins, a valley that is named for a point may lie beside it.", "If the real crystal has a gap, even HSE06 may leave it too narrow or closed, since the structure was relaxed without one, which can move the bonds that set it.", "The undoped values hang on the overlap, and the coefficient above all on the assumption that electrons and holes have the same relaxation time. At 300, 600 and 900 K the two sets disagree even in its sign, so the bands alone don't settle it.", "The highest power factor is sought among the dopings of 10¹⁷ to 10²¹ per cm³ that give the coefficient the carriers' own sign, and leave the Fermi level within 0.5 eV of the overlap. At 600 and 900 K it is still rising at one of those limits. At 300 K its coefficient is under 100 μV/K in size, so the carriers' own conduction of heat would leave a poor thermoelectric."]}, "run_times": {"this_property": ["r²SCAN+SOC single point with band energies, 4 runs (8 atoms, 392 k-points): from 18 s (bands at 30 k-points) to 46 s (bands at 108 k-points) on 16 vCPUs (Intel Xeon), summing to 2.1 min.", "BoltzTraP2, band interpolation and Boltzmann transport (8 atoms, 12 bands, 284 irreducible k-points): 10 s on 4 vCPUs (AMD EPYC).", "BoltzTraP2, band interpolation and search for valleys (8 atoms, 12 bands, 284 irreducible k-points): 9 s on 4 vCPUs (AMD EPYC).", "Together these used 35 vCPU-minutes."]}}